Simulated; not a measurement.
{"formula": "Ba2RhSn", "space_group": "R3m", "property": "electric field gradients and quadrupole couplings", "method": {"name": "r²SCAN+rVV10", "program": "dft", "known_error": "These runs use the DFT code's usual PAW data, as the ground state did."}, "notes": ["The gradients are for atoms at rest. Vzz is the tensor's principal value of largest size. A coupling is the size of eQVzz/h, for the isotope's tabulated quadrupole moment Q (Stone, IAEA, INDC(NDS)-0833, 2021). A site's number counts its element's sites in the structure's order.", "Spin–orbit coupling is left out, which can move the gradients at and beside Sn. In our tests it moved some heavy elements' by next to nothing, and Bi's in Bi₂Se₃ by over half.", "The gradients are those of the magnetic state, whose order, uneven filling of the orbitals or slight distortion can give a site a gradient or an asymmetry that the structure's symmetry forbids. Where it makes a site's atoms differ, the largest is given. An NQR line leaves out the hyperfine field of that order, which would split it.", "The remaining notes are on the crystal's structure and ground state.", "r²SCAN+rVV10 can give a metal moments that are too large, or that the real one lacks, and can choose the wrong order."], "caution": "Some of these results are doubtful; see the notes after them.", "values": {"sites": {"Ba1": {"Vzz_1e21_V_per_m2": -1.97, "asymmetry": 0.16, "Vzz_axis": "along c", "isotope": "137Ba", "quadrupole_coupling_size_MHz": 11.3, "highest_NQR_line_MHz": 5.66}, "Ba2": {"Vzz_1e21_V_per_m2": -1.98, "asymmetry": 0.38, "Vzz_axis": "at 45° to its shortest bond (to Rh)", "isotope": "137Ba", "quadrupole_coupling_size_MHz": 11.3, "highest_NQR_line_MHz": 5.77}, "Rh": {"Vzz_1e21_V_per_m2": 9.76, "asymmetry": 0.09}, "Sn": {"Vzz_1e21_V_per_m2": 14.4, "asymmetry": 0.04}}}, "structure": {"cell": {"a": 4.63, "c": 26.32}, "sites": [["Ba", "3a", 0, 0, 0], ["Ba", "3a", 0, 0, 0.1646], ["Rh", "3a", 0, 0, 0.4162], ["Sn", "3a", 0, 0, 0.7489]], "relaxed_in": "r²SCAN+rVV10", "starting_structure": "a calculated one from the Alexandria database"}, "ground_state": {"method": "r²SCAN+rVV10", "program": "dft", "energy_above_hull_meV_per_atom": 111, "magnetic_order": "antiferromagnetic"}, "notes_on_the_results": {"notes": ["At Rh and Sn, a coarser mesh of k-points may change the gradient by up to a quarter, or by 0.04 × 10²¹ V/m² where it is small.", "The remaining notes are on the crystal's structure and ground state.", "The crystal's relaxation began in space group Cm with 4 atoms in the primitive cell, and ended within 0.03 Å of the higher symmetry of space group R3m.", "Relaxing the crystal in its magnetic order failed or led to another order, so its structure is not its own minimum."]}, "run_times": {"this_property": ["r²SCAN+rVV10 single point with electric field gradients (8 atoms, 1,232 k-points, spin-polarised): 3.3 min on 16 vCPUs (Intel Xeon).", "r²SCAN+rVV10 single point with electric field gradients on a coarser k-mesh as a check (8 atoms, 588 k-points, spin-polarised): 4.0 min on 16 vCPUs (Intel Xeon).", "Together these used 2.0 vCPU-hours."]}}